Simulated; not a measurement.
{"formula": "InGa2Cl7", "space_group": "Pna2_1", "property": "surface energy and band edges", "of": {"face": "(0 1 0)", "termination": "Cl, with half a plane of Cl at 0.52 Å and Cl at 1.20 Å beneath it as cut"}, "method": {"name": "r²SCAN+rVV10 on a slab, with HSE06 for the band edges that are marked so", "program": "dft", "known_error": "In our tests on ten faces, ionisation energies were on average 0.4 eV off in HSE06 and 0.8 in r²SCAN, and up to 1.1 and 1.7 too low (MgO), and seven faces' affinities 0.3 and 0.4 eV off on average, and up to 0.9 and 1.2; the surface energy is untested."}, "notes": ["The cut isn't flat, but goes round some atoms.", "The cut breaks 3.2 In–Cl (3.10 to 3.35 Å) bonds per nm², besides 4.8 In–Cl (3.57 to 3.72 Å) contacts, for the two new faces together.", "The slab is bare and stoichiometric. A learned potential (PET-OMat) chose its cut and starting positions, from which r²SCAN+rVV10 relaxed it, with its middle held. A reconstruction may have been missed.", "The remaining notes are on the crystal's structure and ground state.", "The gap of a halide in r²SCAN+rVV10 is typically 25 to 35% too narrow, by our tests."], "values": {"surface_energy_J_per_m2": 0.15, "ionisation_energy_eV": 7.02, "electron_affinity_eV": 3.12, "ionisation_energy_hse06_eV": 7.36, "electron_affinity_hse06_eV": 2.77, "gap_at_face_eV": 3.9, "tensile_surface_stress_averaged_over_directions_N_per_m": 0.0, "outer_atoms_move_out_from_slab_middle_A": {"Cl": -0.04}}, "structure": {"cell": {"a": 11.675, "b": 8.744, "c": 10.622}, "sites": [["In", "4a", 0.1127, 0.1311, 0], ["Ga", "4a", 0.1108, 0.621, 0.1334], ["Ga", "4a", 0.1769, 0.0725, 0.3758], ["Cl", "4a", 0.0036, 0.8083, 0.1933], ["Cl", "4a", 0.0151, 0.171, 0.3217], ["Cl", "4a", 0.0242, 0.4652, 0.0072], ["Cl", "4a", 0.1616, 0.8674, 0.4906], ["Cl", "4a", 0.2089, 0.5114, 0.2787], ["Cl", "4a", 0.2044, 0.5497, 0.7221], ["Cl", "4a", 0.2441, 0.7492, 0.0107]], "relaxed_in": "r²SCAN+rVV10", "starting_structure": "a calculated one from the Materials Project", "slab": {"atoms": 120, "thickness_A": 26.2, "surface_cell": {"a": 10.62, "b": 11.67, "gamma": 90.0}}}, "ground_state": {"method": "r²SCAN+rVV10", "program": "dft", "energy_above_hull_meV_per_atom": 0, "magnetic_order": "none"}, "run_times": {"this_property": ["The learned potential PET-OMat, first guess at the structure, which DFT may not use (40 atoms): 15 s on 4 vCPUs (Intel Xeon).", "The learned potential PET-OMat, screening and relaxations of candidate slabs, 3 runs (at most 128 atoms): from 1.7 min (1 face) to 11 min (14 faces) on 16 vCPUs (AMD EPYC), summing to 15 min.", "r²SCAN+rVV10 relaxation in a fixed cell, 6 runs (4 k-points, cell with vacuum): from 32 s (40 atoms, 6 steps) to 3.0 min (120 atoms, 7 steps) on 16 vCPUs (Intel Xeon), summing to 11 min.", "r²SCAN+rVV10 single point, 13 runs: from 10 s (40 atoms, 18 k-points) to 2.5 min (120 atoms, 6 k-points, cell with vacuum) on 16 vCPUs (Intel Xeon), summing to 12 min.", "r²SCAN+rVV10 single point with band energies, 4 runs: from 11 s (40 atoms, 8 k-points, bands at 1 k-point) to 5.9 min (120 atoms, 4 k-points, bands at 14 k-points, cell with vacuum) on 16 vCPUs (Intel Xeon), summing to 13 min.", "HSE06 single point with band energies (40 atoms, 4 k-points, bands at 1 k-point): 31 s on 32 vCPUs (Intel Xeon).", "HSE06 single point, 3 runs (4 k-points, cell with vacuum): from 1.7 min (40 atoms) to 7.7 min (80 atoms) on 16 vCPUs (Intel Xeon), summing to 14 min.", "Together these used 18 vCPU-hours.", "These runs were for 3 cuts of its faces together."]}}